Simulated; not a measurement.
{"material": "amorphous Si₅₃Na₂₆Zr₁₂Ti₉ oxide", "nominal_atomic_percent": {"Na": 9.96, "O": 61.69, "Si": 20.31, "Ti": 3.45, "Zr": 4.6}, "how_its_cells_were_made": "The learned potential PET-MAD-S 1.6 cooled 6 melts of about 100 atoms (starting temperature 4000 to 4300 K) at 88 to 95 K/ps, with its pressure corrected to DFT's, to 45% of their starting temperature, and then to 300 K in a few ps. VASP, in r²SCAN+rVV10 without spin, then relaxed each glass's atoms and volume at 0 K. Springs kept the hot anions from pairing. So fast a quench leaves more disorder than a real glass has, and the composition may really crystallise or unmix.", "cell": "Number 4 of 6. One cell's values scatter about the glass's.", "atoms_in_the_cell": {"Na": 10, "O": 61, "Si": 20, "Ti": 4, "Zr": 4}, "structure": {"method": "A learned potential's quench, last relaxed in r²SCAN+rVV10 by our DFT code.", "cubic_cell_side_angstrom": 11.078, "positions_angstrom": {"Na": [[5.4, 8.43, 4.1], [9.3, 1.65, 2.45], [1.15, 4.79, 8.38], [3.18, 2.9, 5.39], [5.43, 4.72, 3.17], [10.19, 2.6, 5.71], [3.14, 9.11, 6.24], [7.06, 8.39, 7.27], [6.47, 10.68, 1.5], [2.99, 8.66, 2.44]], "O": [[3.88, 9.02, 8.97], [4.41, 10.48, 2.86], [8.47, 10.72, 2.44], [6.99, 2.94, 10.92], [0.06, 7.06, 4.95], [1.05, 5.24, 10.92], [6.17, 1.24, 3.54], [4.74, 3.44, 1.21], [8.97, 10.59, 7.61], [3.33, 4.78, 8.65], [5.93, 7.17, 9.0], [10.29, 7.69, 10.91], [1.47, 7.53, 1.15], [3.32, 7.43, 4.51], [4.52, 2.66, 9.77], [3.22, 1.29, 0.94], [4.83, 0.24, 7.87], [3.74, 2.12, 3.29], [8.13, 8.15, 1.92], [3.58, 6.35, 0.01], [7.63, 1.93, 8.59], [10.85, 9.48, 5.89], [4.88, 10.82, 10.62], [9.05, 7.46, 6.42], [10.53, 4.83, 6.4], [2.05, 3.45, 1.72], [2.68, 0.41, 9.58], [6.69, 0.95, 6.08], [6.22, 3.36, 4.99], [5.26, 3.52, 7.39], [8.76, 0.13, 10.43], [1.1, 2.74, 9.6], [4.22, 0.65, 5.29], [10.82, 8.86, 8.71], [0.22, 1.23, 7.09], [6.58, 9.87, 8.99], [5.53, 9.54, 6.06], [2.45, 9.84, 0.3], [10.96, 1.35, 0.77], [1.91, 7.38, 9.6], [10.59, 9.07, 2.08], [9.61, 2.56, 10.13], [10.52, 6.43, 2.14], [4.55, 5.19, 5.47], [10.78, 4.63, 3.92], [8.17, 4.56, 9.13], [2.87, 2.44, 7.6], [8.48, 7.26, 9.01], [0.08, 0.23, 9.45], [10.61, 6.2, 8.61], [8.54, 2.17, 4.47], [1.93, 5.25, 5.45], [9.99, 3.88, 1.58], [1.66, 10.3, 7.66], [9.08, 8.72, 4.19], [6.0, 6.78, 2.75], [7.48, 6.2, 0.54], [8.31, 5.53, 2.93], [7.1, 5.31, 6.63], [5.6, 4.97, 10.13], [3.35, 6.92, 7.1]], "Si": [[3.99, 3.34, 8.37], [10.94, 7.71, 1.31], [5.45, 3.51, 10.8], [10.09, 7.54, 9.33], [0.32, 5.48, 5.17], [5.37, 0.01, 6.33], [3.41, 2.62, 1.77], [10.16, 0.98, 10.51], [1.99, 6.53, 11.04], [4.99, 10.22, 9.07], [10.03, 8.19, 5.35], [8.09, 3.02, 9.69], [7.42, 6.7, 2.11], [9.04, 9.3, 2.66], [3.32, 0.07, 11.03], [9.85, 5.07, 2.64], [7.03, 1.91, 4.78], [5.84, 4.41, 6.17], [3.29, 6.3, 5.61], [4.61, 0.73, 3.68]], "Ti": [[10.85, 10.5, 7.38], [1.52, 1.43, 8.45], [7.87, 0.11, 8.82], [7.09, 6.12, 9.9]], "Zr": [[4.0, 6.67, 9.07], [9.0, 5.72, 7.4], [0.51, 3.37, 0.42], [1.73, 9.44, 9.46]]}}, "density": {"method": "The volume that VASP's r²SCAN+rVV10 gave after the learned potential's quench.", "known_error": "It was 4% from the measured density (root mean square) in 45 oxide glasses and dense films.", "g_per_cm3": 2.84}, "thermal_conductivity": {"method": "Calculated by the harmonic theory of Allen and Feldman, in r²SCAN+rVV10 without spin, by our plane-wave PAW DFT code. That relaxed the cell's atoms again at its volume, to 0.003 eV/Å, and found its force constants by perturbation theory, at 500 eV and Γ. They were interpolated to 4×4×4 wavevectors, with the long-ranged forces of the Born charges. A mode's diffusivity sums its couplings to the others by the heat flux, and we gave that sum's delta function a Gaussian's standard deviation of 1.3 meV, which is four spacings of the lower half of the modes. The modes have Bose–Einstein statistics, and the structure is frozen at every temperature. Anharmonicity, the long free paths of sound waves, any electrons' heat and a film's interfaces are left out.", "known_error": "It usually reads low, and it failed its check on films. For about 55 bulk oxide glasses at room temperature, it gave a median 0.8 of the measured value, and 0.65 to 1.1 for eight in ten. About a quarter of those were measured as diffusivities, which we multiplied by our own heat capacities. For 19 oxide and nitride films the median was 0.8 too, but that range was 0.5 to 1.6, and it predicted the changes between one laboratory's films no better than assuming none. In–Zn and In–Ga–Zn oxides read 0.45 to 0.75, and no oxide of Hf or Zr could be checked. Other temperatures are nearly unchecked, and the cold values can be much lower still, as Si₃N₄'s was at 100 K.", "at_300_k_w_per_m_k": 0.711, "along_x_y_and_z_at_300_k_w_per_m_k": [0.756, 0.629, 0.749], "by_temperature_w_per_m_k": {"100 K": 0.385, "150 K": 0.514, "200 K": 0.601, "250 K": 0.664, "300 K": 0.711, "400 K": 0.776, "500 K": 0.817, "600 K": 0.844}}, "dielectric_response": {"method": "Perturbation theory in r²SCAN+rVV10 by our DFT code, on a shifted 2×2×2 mesh, with the ions' part from the harmonic modes at Γ. One soft mode can dominate that part in a cell.", "known_error": "These weren't themselves checked against measurements. In 356 oxide cells both constants were a median 2% above those of a method in VASP, whose static constant erred by about 25% against measured oxides. That one was 1.6 to 1.8 times too high for five of nine films with much La or Zr, and only 0.4 to 0.6 of the four highest measured constants, those of Nb₂O₅, SrTa₂O₆, LaLuO₃ and a bismuth borate.", "electronic_dielectric_constant": 2.69, "static_dielectric_constant": 8.04, "mean_born_charges_e": {"Na": 1.12, "O": -1.8, "Si": 3.24, "Ti": 4.03, "Zr": 4.45}}, "run_times": ["r²SCAN+rVV10 relaxation, perturbation theory with a field and Allen–Feldman sums in our DFT code (99 atoms): 416 s on 16 vCPUs (AMD EPYC)."]}